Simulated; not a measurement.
{"series": "β-hydride elimination, as the top layers change (reaction: PHC(CH₃)₃* → PH₂* + CH₂C(CH₃)₂(g); crystal: Si; face: (001)-2×1; cover of the other sites: H; site: the two atoms of one dimer; other atom's group: H)", "what_changes": "the top layers", "about": "These values are gathered from the members' own records, and the series may have further members that aren't given here. A pair of members is compared in the methods that have both. The methods disagree on it if two put it in opposite orders, each by more than any stated margin, and it's otherwise too close to tell if one is within that margin. Signs are counted likewise. A percentage is null where the mean size is within the margin. Agreement between methods doesn't show that they're right.", "quantities": [{"quantity": "the barrier from the lowest earlier minimum on the surface to the saddle, in eV", "methods_and_checks": ["Plane-wave PAW DFT on slabs in the DFT code, with no zero-point terms. A learned potential proposed the structures, r²SCAN+rVV10 converged them, and any other method is a single point on those. Too few measurements were found to check this sort of step. Against 2 barriers to ethylene's leaving from ethyl groups on Si(001), with and without Ge, with zero-point terms added and the lowest of our mechanisms for each, r²SCAN+rVV10 was off by 0.06 eV on average (3% of their mean size), and too high in 1. On the same structures the error was 0.17 eV (9%) in HSE06-D3(BJ), 0.16 eV (8%) in rev-vdW-DF2, 0.59 eV (31%) in RPBE. Both references rest on desorption peaks with an assumed prefactor, and are uncertain by about 15%. RPBE has no dispersion term, so can put a state that dispersion binds, as it does a large adsorbed molecule, far too high. The methods' agreement is therefore also counted without it. A value “on a cluster” is a hybrid's on the slab, corrected to the named method on a cluster that is cut from it, and so isn't independent of that hybrid's."], "members": [{"member": "the crystal's own, at the two atoms of one dimer (Si–PHC(CH₃)₃ and Si–H)", "note": "Its own record lists a doubt.", "r²SCAN+rVV10": 2.45, "HSE06-D3(BJ)": 2.68, "rev-vdW-DF2": 2.3, "RPBE": 1.85, "ωB97M-V": 3.07}, {"member": "with its top layer of Ge, at the two atoms of one dimer (Ge–PHC(CH₃)₃ and Ge–H)", "note": "Its own record lists a doubt.", "r²SCAN+rVV10": 2.64, "CCSD(T) on a cluster": 3.08, "HSE06-D3(BJ)": 2.8, "rev-vdW-DF2": 2.4, "RPBE": 2.02, "ωB97M-V": 3.23}], "agreement": {"margin": 0.03, "all methods but RPBE and CCSD(T) on a cluster": {"on_each_member's_sign": {"agree": 2, "disagree": 0}, "on_each_pair's_order": {"agree": 1, "disagree": 0}}, "all methods": {"on_each_member's_sign": {"agree": 2, "disagree": 0}, "on_each_pair's_order": {"agree": 1, "disagree": 0}}, "HSE06-D3(BJ) against r²SCAN+rVV10": {"on_each_member's_sign": {"agree": 2, "disagree": 0}, "on_each_pair's_order": {"agree": 1, "disagree": 0}, "mean_difference": 0.195, "mean_absolute_difference_as_percent_of_the_mean_size": 7.7, "mean_absolute_difference_in_changes_between_members_as_percent_of_their_mean_size": 36.8}, "rev-vdW-DF2 against r²SCAN+rVV10": {"on_each_member's_sign": {"agree": 2, "disagree": 0}, "on_each_pair's_order": {"agree": 1, "disagree": 0}, "mean_difference": -0.195, "mean_absolute_difference_as_percent_of_the_mean_size": 7.7, "mean_absolute_difference_in_changes_between_members_as_percent_of_their_mean_size": 47.4}, "ωB97M-V against r²SCAN+rVV10": {"on_each_member's_sign": {"agree": 2, "disagree": 0}, "on_each_pair's_order": {"agree": 1, "disagree": 0}, "mean_difference": 0.605, "mean_absolute_difference_as_percent_of_the_mean_size": 23.8, "mean_absolute_difference_in_changes_between_members_as_percent_of_their_mean_size": 15.8}, "RPBE against r²SCAN+rVV10": {"on_each_member's_sign": {"agree": 2, "disagree": 0}, "on_each_pair's_order": {"agree": 1, "disagree": 0}, "mean_difference": -0.61, "mean_absolute_difference_as_percent_of_the_mean_size": 24.0, "mean_absolute_difference_in_changes_between_members_as_percent_of_their_mean_size": 10.5}}}, {"quantity": "the largest rise on the whole way from the reactants to the products, any desorption included, in eV", "methods_and_checks": ["Plane-wave PAW DFT on slabs in the DFT code, with no zero-point terms. A learned potential proposed the structures, r²SCAN+rVV10 converged them, and any other method is a single point on those. Too few measurements were found to check this sort of step. Against 2 barriers to ethylene's leaving from ethyl groups on Si(001), with and without Ge, with zero-point terms added and the lowest of our mechanisms for each, r²SCAN+rVV10 was off by 0.06 eV on average (3% of their mean size), and too high in 1. On the same structures the error was 0.17 eV (9%) in HSE06-D3(BJ), 0.16 eV (8%) in rev-vdW-DF2, 0.59 eV (31%) in RPBE. Both references rest on desorption peaks with an assumed prefactor, and are uncertain by about 15%. RPBE has no dispersion term, so can put a state that dispersion binds, as it does a large adsorbed molecule, far too high. The methods' agreement is therefore also counted without it. A value “on a cluster” is a hybrid's on the slab, corrected to the named method on a cluster that is cut from it, and so isn't independent of that hybrid's."], "members": [{"member": "the crystal's own, at the two atoms of one dimer (Si–PHC(CH₃)₃ and Si–H)", "note": "Its own record lists a doubt.", "r²SCAN+rVV10": 2.45, "HSE06-D3(BJ)": 2.68, "rev-vdW-DF2": 2.3, "RPBE": 1.85, "ωB97M-V": 3.07}, {"member": "with its top layer of Ge, at the two atoms of one dimer (Ge–PHC(CH₃)₃ and Ge–H)", "note": "Its own record lists a doubt.", "r²SCAN+rVV10": 2.64, "CCSD(T) on a cluster": 3.08, "HSE06-D3(BJ)": 2.8, "rev-vdW-DF2": 2.4, "RPBE": 2.02, "ωB97M-V": 3.23}], "agreement": {"margin": 0.03, "all methods but RPBE and CCSD(T) on a cluster": {"on_each_member's_sign": {"agree": 2, "disagree": 0}, "on_each_pair's_order": {"agree": 1, "disagree": 0}}, "all methods": {"on_each_member's_sign": {"agree": 2, "disagree": 0}, "on_each_pair's_order": {"agree": 1, "disagree": 0}}, "HSE06-D3(BJ) against r²SCAN+rVV10": {"on_each_member's_sign": {"agree": 2, "disagree": 0}, "on_each_pair's_order": {"agree": 1, "disagree": 0}, "mean_difference": 0.195, "mean_absolute_difference_as_percent_of_the_mean_size": 7.7, "mean_absolute_difference_in_changes_between_members_as_percent_of_their_mean_size": 36.8}, "rev-vdW-DF2 against r²SCAN+rVV10": {"on_each_member's_sign": {"agree": 2, "disagree": 0}, "on_each_pair's_order": {"agree": 1, "disagree": 0}, "mean_difference": -0.195, "mean_absolute_difference_as_percent_of_the_mean_size": 7.7, "mean_absolute_difference_in_changes_between_members_as_percent_of_their_mean_size": 47.4}, "ωB97M-V against r²SCAN+rVV10": {"on_each_member's_sign": {"agree": 2, "disagree": 0}, "on_each_pair's_order": {"agree": 1, "disagree": 0}, "mean_difference": 0.605, "mean_absolute_difference_as_percent_of_the_mean_size": 23.8, "mean_absolute_difference_in_changes_between_members_as_percent_of_their_mean_size": 15.8}, "RPBE against r²SCAN+rVV10": {"on_each_member's_sign": {"agree": 2, "disagree": 0}, "on_each_pair's_order": {"agree": 1, "disagree": 0}, "mean_difference": -0.61, "mean_absolute_difference_as_percent_of_the_mean_size": 24.0, "mean_absolute_difference_in_changes_between_members_as_percent_of_their_mean_size": 10.5}}}, {"quantity": "the reaction energy, in eV", "methods_and_checks": ["Plane-wave PAW DFT on slabs in the DFT code, with no zero-point terms. A learned potential proposed the structures, r²SCAN+rVV10 converged them, and any other method is a single point on those. Too few measurements were found to check this sort of step. Against 2 barriers to ethylene's leaving from ethyl groups on Si(001), with and without Ge, with zero-point terms added and the lowest of our mechanisms for each, r²SCAN+rVV10 was off by 0.06 eV on average (3% of their mean size), and too high in 1. On the same structures the error was 0.17 eV (9%) in HSE06-D3(BJ), 0.16 eV (8%) in rev-vdW-DF2, 0.59 eV (31%) in RPBE. Both references rest on desorption peaks with an assumed prefactor, and are uncertain by about 15%. RPBE has no dispersion term, so can put a state that dispersion binds, as it does a large adsorbed molecule, far too high. The methods' agreement is therefore also counted without it. A value “on a cluster” is a hybrid's on the slab, corrected to the named method on a cluster that is cut from it, and so isn't independent of that hybrid's."], "members": [{"member": "the crystal's own, at the two atoms of one dimer (Si–PHC(CH₃)₃ and Si–H)", "note": "Its own record lists a doubt.", "r²SCAN+rVV10": 1.18, "CCSD(T) on a cluster": 1.22, "HSE06-D3(BJ)": 1.26, "rev-vdW-DF2": 1.09, "RPBE": 0.21, "ωB97M-V": 1.22}, {"member": "with its top layer of Ge, at the two atoms of one dimer (Ge–PHC(CH₃)₃ and Ge–H)", "note": "Its own record lists a doubt.", "r²SCAN+rVV10": 1.16, "CCSD(T) on a cluster": 1.2, "HSE06-D3(BJ)": 1.23, "rev-vdW-DF2": 1.05, "RPBE": 0.18, "ωB97M-V": 1.2}], "agreement": {"margin": 0.03, "all methods but CCSD(T) on a cluster and RPBE": {"on_each_member's_sign": {"agree": 2, "disagree": 0}, "on_each_pair's_order": {"agree": 0, "disagree": 0, "too_close_to_tell": 1}}, "all methods": {"on_each_member's_sign": {"agree": 2, "disagree": 0}, "on_each_pair's_order": {"agree": 0, "disagree": 0, "too_close_to_tell": 1}}, "HSE06-D3(BJ) against r²SCAN+rVV10": {"on_each_member's_sign": {"agree": 2, "disagree": 0}, "on_each_pair's_order": {"agree": 0, "disagree": 0, "too_close_to_tell": 1}, "mean_difference": 0.075, "mean_absolute_difference_as_percent_of_the_mean_size": 6.4, "mean_absolute_difference_in_changes_between_members_as_percent_of_their_mean_size": null}, "rev-vdW-DF2 against r²SCAN+rVV10": {"on_each_member's_sign": {"agree": 2, "disagree": 0}, "on_each_pair's_order": {"agree": 0, "disagree": 0, "too_close_to_tell": 1}, "mean_difference": -0.1, "mean_absolute_difference_as_percent_of_the_mean_size": 8.5, "mean_absolute_difference_in_changes_between_members_as_percent_of_their_mean_size": null}, "ωB97M-V against r²SCAN+rVV10": {"on_each_member's_sign": {"agree": 2, "disagree": 0}, "on_each_pair's_order": {"agree": 0, "disagree": 0, "too_close_to_tell": 1}, "mean_difference": 0.04, "mean_absolute_difference_as_percent_of_the_mean_size": 3.4, "mean_absolute_difference_in_changes_between_members_as_percent_of_their_mean_size": null}, "CCSD(T) on a cluster against r²SCAN+rVV10": {"on_each_member's_sign": {"agree": 2, "disagree": 0}, "on_each_pair's_order": {"agree": 0, "disagree": 0, "too_close_to_tell": 1}, "mean_difference": 0.04, "mean_absolute_difference_as_percent_of_the_mean_size": 3.4, "mean_absolute_difference_in_changes_between_members_as_percent_of_their_mean_size": null}, "RPBE against r²SCAN+rVV10": {"on_each_member's_sign": {"agree": 2, "disagree": 0}, "on_each_pair's_order": {"agree": 0, "disagree": 0, "too_close_to_tell": 1}, "mean_difference": -0.975, "mean_absolute_difference_as_percent_of_the_mean_size": 83.3, "mean_absolute_difference_in_changes_between_members_as_percent_of_their_mean_size": null}}}]}